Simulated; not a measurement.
{"formula": "CaPdAuGe2", "space_group": "I-4m2", "property": "optical response and colour of a metal", "method": {"name": "r²SCAN", "program": "dft", "known_error": "In our tests on 21 metals, its reflectance near 633 nm missed the measured one by 4 percentage points in the median, but by 19 to 28 in copper, TiN and AuAl₂, and in an earlier test by 38 in VN."}, "notes": ["The spectrum is that of independent particles, without local fields or spin–orbit coupling. The free electrons' damping isn't calculated, but taken as 0.1 eV. The transitions between bands are smeared by 0.1 eV, and their lifetimes, which would smooth peaks and dips, are left out.", "A reflectance is a flat surface's at normal incidence, and the colour is that of its mirror reflection in daylight. They and ε are means over polarisations. The film is free-standing and has that mean ε, and the sunlight is AM1.5G. The sphere is far smaller than the wavelength, and a value for a range is a mean over photon energy. The dip is the lowest clear local minimum from 390 to 750 nm, and its place is only rough.", "r²SCAN puts the filled d bands of Au too high, so any transitions from them begin too low, in a true metal by some tenths of an eV.", "The lowest plasmon is taken as the first energy at which ε₁ rises through zero with an ε₂ under 2, or under 5 if that zero is sharp. The strongest peak of energy loss can lie far higher. Over 8 eV ε₁ often grazes zero, so the plasmon can be many eV wide, and another zero could have counted. Its energy hasn't been tested against measurement."], "values": {"unscreened_plasma_energy_of_free_electrons_eV": 5.55, "least_unscreened_plasma_energy_over_polarisations_eV": 5.15, "polarisation_of_plasmon_and_onset": "along c", "lowest_plasmon_eV": 13.89, "interband_onset_eV": null, "reflectance_percent": {"450 nm": 44, "550 nm": 46, "633 nm": 49, "650 nm": 49}, "permittivity_at_633_nm": {"ε1": -2.5, "ε2": 10}, "dip_in_reflectance": {"wavelength_nm": 500, "reflectance_percent": 38}, "interband_ε2": {"0.5 eV": 46, "0.75 eV": 27, "1 eV": 13, "1.25 eV": 12, "1.5 eV": 11, "2 eV": 9.5, "3 eV": 11, "5 eV": 6.7}, "plasmonic_quality_−ε1/ε2_at_633_nm": 0.25, "colour_CIELAB": {"L*": 73, "a*": 5, "b*": 3, "C*": 6}, "sunlight_absorbed_by_an_opaque_piece_percent": 41, "daylight_through_a_10_nm_film_percent": 45, "width_of_hyperbolic_range_eV": 0.0, "absorption_of_a_small_sphere_in_water_um2_per_um3": {"400 to 700 nm": 22, "700 to 1350 nm": 8.0}, "mean_interband_ε2_from_800_to_2500_nm": 20}, "structure": {"cell": {"a": 4.377, "c": 10.202}, "sites": [["Ca", "2a", 0, 0, 0], ["Pd", "2c", 0, 0.5, 0.25], ["Au", "2d", 0, 0.5, 0.75], ["Ge", "4e", 0, 0, 0.3792]], "relaxed_in": "r²SCAN", "starting_structure": "a calculated one from the Alexandria database"}, "ground_state": {"method": "r²SCAN", "program": "dft", "energy_above_hull_meV_per_atom": 52, "magnetic_order": "none"}, "notes_on_the_results": {"notes": ["The free electrons' plasma energy is 5.55 eV (5.1 across c and 6.3 along c). The plasmon is given for light polarised along c, where the crystal conducts best. That polarisation's ε₁ first rises through zero at 3.57 eV, but with an ε₂ of 5.7 that is too damped to count as a plasmon. The lowest zero that is sharp, or has little loss, is the plasmon at 13.89 eV.", "Up to 8 eV, the mean ε₂ of the transitions between bands has a local peak of 12 at 2.8 eV. For light polarised along c, the ε₂ of the transitions between bands is already over 1 at 0.3 eV, the lowest energy that is looked at, so no onset is given. A clear window, in which it stays under 1 just above the plasmon, is looked for only where the plasmon lies under 5 eV.", "At 633 nm, by axis, ε is 0.86 + 9.8i across c and −9.4 + 10i along c. Depending on the polarisation, it reflects 40% across c and 66% along c, a contrast of 26 points.", "Between 0.5 and 5 eV, a small sphere of it in water absorbs with its most prominent peak at 2.36 eV, where its cross-section for each volume is 26 μm² per μm³ and ε is −4.8 + 6.0i for the polarisation that absorbs most. By 5 eV that cross-section has risen further, to 68. The sphere's plasmon needs ε₁ near −3.5 and a small ε₂.", "From 3.97 eV to 5.89 eV, ε₁ is negative for one polarisation and positive for another, and that is the widest of several such stretches. But to count as hyperbolic it has to be larger in size than ε₂ in both, and no such range is 0.05 eV wide. Within that stretch it comes nearest at 5.32 eV, where ε is −1.1 + 6.1i across c and 0.97 + 5.7i along c."]}, "run_times": {"this_property": ["r²SCAN single point with independent-particle optics (5 atoms, 600 k-points, 78 bands, k·p interpolation between the k-points): 58 s on 4 vCPUs (AMD EPYC)."]}}